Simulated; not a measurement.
{"defect": "interstitial O", "place": "1.3 Å into the amorphous SiO₂ from interface 1, orthorhombic Hf₀.₅Zr₀.₅O₂(100) under amorphous SiO₂", "stack": "orthorhombic Hf₀.₅Zr₀.₅O₂(100) on amorphous SiO₂", "series": ["interstitial O in a stack of orthorhombic Hf₀.₅Zr₀.₅O₂(100) on amorphous SiO₂, by its depth at interface 1, orthorhombic Hf₀.₅Zr₀.₅O₂(100) under amorphous SiO₂"], "model": "The clean cell has 261 atoms and is 11.3 × 11.3 Å in the plane. It repeats 13 Å of orthorhombic Hf₀.₅Zr₀.₅O₂ and 13 Å of amorphous SiO₂, with no vacuum. The periodic stack has 13 Å of orthorhombic Hf₀.₅Zr₀.₅O₂(100), at its own lattice, and 13 Å of amorphous SiO₂, with two abrupt interfaces and no hydrogen. The crystal's longest axis is normal to the interfaces, so it is polarised along them, and not across them. The glass was melted and quenched between the crystal's faces, with springs to keep the crystal whole, on the learned potential NEP89, and then annealed on the learned potential PET-MAD, while a restraint kept the layers from polarising along the normal. This one was chosen from 8 that r²SCAN relaxed, by their energies, gaps, built-in fields and odd coordinations. It was made with Hf, of which Zr then replaced half, in an ordered pattern. r²SCAN aged it by keeping whichever of 252 local disturbances lowered it, and relaxed its atoms and its period. It is one model of many possible local structures.", "method": "Plane-wave PAW DFT in our DFT code, with waves that fade out about a cutoff of 510 eV and end at 561, the one k-point (¼, ¼, ¼) and 0.01 eV of Gaussian smearing. The meta-GGA r²SCAN and the screened hybrid HSE06 each relaxed all the atoms, at a fixed lattice. The learned potential PET-MAD, which knows no charge, relaxed 120 starts near this site and proposed 32 forms. Rough neutral single points, and then the relaxed states' orbitals, suggested which charges could be stable with the Fermi level between about -0.5 and 6.9 eV on HSE06's scale below. No charge past ±4 was tried, nor past ±2 in a cell that differs from the clean one only by an O atom or an added H. r²SCAN relaxed the likeliest forms, and some that were built by rule, with the charge +1, 0, −1 or −2. In each charge that it held, it also relaxed any new form among the lowest two that another learned potential found from those forms and 32 or more distortions. That search had two rounds, whose starts and forms are counted together, repeats included. The second had more and other distortions, and handed up to twice as many forms to r²SCAN. HSE06 relaxed the lowest of them and further starts, with the charge +1, 0, −1 or −2. Each charge's lowest state was then solved again, in every functional, with a free spin and a search for lower electronic states. A charge counts only if it stays at the defect. Its periodic images are removed by this study's own solution of Komsa and Pasquarello's model, with a Gaussian charge and a fitted dipole between layers of calculated permittivity, lined up at the far atoms. As a check, HSE06 relaxed each state again in a cell of twice the area, without that search. A layer's band edges are calculated apart, in the same functional on a k-mesh, and lined up by the potential at its inner atoms. They are the bulk material's, and lack a thin layer's confinement, though a monolayer's are those of the lone sheet. A crystal's have r²SCAN's shift from spin–orbit coupling, which nothing else has, and a glass's lie in the tails of its bands. No energy has vibrations or temperature.", "known_errors": "Against 10 measured levels of dangling bonds at Si and SiC under SiO₂, HSE06 was 0.58 eV off on average (28% of the gap). That failed our check, as it did no better between like cases than predicting no change. On Si its +1/0 levels were on average 0.31 eV too low (28%), and its 0/−1 levels 0.13 eV too high (12%). On SiC those of a C adatom over a second-layer C, which may not be the measured centre, were 2.01 eV too high (62%). Against 46 measured levels of main-group defects in bulk crystals, placed in the middle of such stacks' channels, HSE06 gave a value for 43, and was 0.13 eV off on average (7% of the gap). That missed our marks, but beat predicting no change between like cases. Against 24 measured levels of transition metals placed likewise, HSE06 was 0.18 eV off on average (13% of the gap). That passed our check. Against 9 measured levels in insulators, which are less surely assigned, HSE06 gave a value for 7, and was 0.54 eV off on average (8% of the insulator's calculated gap), mostly too low. That missed our marks, but beat predicting no change between like cases. Against 36 measured valence offsets at insulators, HSE06 was 0.73 eV off on average (36% of their size), mostly too low. That missed our marks, but beat predicting no change between like cases. HSE06's isotropic hyperfine couplings were a median of 22% from 9 measured ones. That missed our marks, but beat predicting no change between like cases. A 4×4 k-mesh moved r²SCAN's formation energies of seven defects by up to 0.03 eV (about 1%) in a stack on Si that is 12 Å wide, and a Si vacancy's by 0.18 eV (about 5%) in one of 11 Å. The search for forms had one round unless the method says two, and it can miss a lower one, above all in a glass. After one round, a harder search put some charge over 0.1 eV lower in r²SCAN in 18 of 70 random defects, by 0.55 eV on average (19% of those formation energies) and up to 1.3. After two, a third round did so in 8 of 50 others, by 0.47 eV on average (23% of those formation energies) and up to 1.0. A state with fewer than two unpaired electrons had our DFT code's light search for lower electronic states, and its standard one lowered none of 180 such states. In 139 defects, VASP's r²SCAN levels on the same structures differed by 0.02 eV on average (0.8% of the first layer's HSE06 gap).", "notes": ["The defect may have further levels in its own layer's wider gap, since a charge whose orbital lies in the bands of orthorhombic Hf₀.₅Zr₀.₅O₂ can't be kept on it here."], "conventions": "Edges, levels and orbitals count from each functional's own valence edge of orthorhombic Hf₀.₅Zr₀.₅O₂, where that layer comes nearest to the defect. A formation energy has the Fermi level there, and exchanges atoms with O₂ molecules. Atoms keep their numbers in the clean stack. The near atoms' places count from the defect's centre, with z across the layers. Each is at its periodic image nearest that, so a bond may cross the cell's edge. An IAO charge is an atom's charge in our DFT code's intrinsic atomic orbitals. A distortion includes any shift of whole layers against each other, which so small a cell can exaggerate.", "band_edges_eV": {"HSE06": {"orthorhombic Hf₀.₅Zr₀.₅O₂": {"valence": 0.0, "conduction": 5.57}, "amorphous SiO₂": {"valence": -0.54, "conduction": 6.94}}, "HISS": {"orthorhombic Hf₀.₅Zr₀.₅O₂": {"valence": 0.0, "conduction": 6.44}, "amorphous SiO₂": {"valence": -0.58, "conduction": 7.97}}, "TASK": {"orthorhombic Hf₀.₅Zr₀.₅O₂": {"valence": 0.0, "conduction": 5.2}, "amorphous SiO₂": {"valence": -0.53, "conduction": 7.97}}, "r²SCAN": {"orthorhombic Hf₀.₅Zr₀.₅O₂": {"valence": 0.0, "conduction": 4.45}, "amorphous SiO₂": {"valence": -0.44, "conduction": 5.92}}, "G₀W₀ from HSE06, in the bulk crystal, on HSE06's scale, with no like correction to the defect's levels": {"known_error": "G₀W₀'s edges aren't shown to be better than the hybrids'. It has no vertex terms or vibrations, its gap of Si is 1.41 eV, or 26% over the 1.12 measured at room temperature, and a start from r²SCAN made seven crystals' gaps 6 to 15% narrower.", "orthorhombic Hf₀.₅Zr₀.₅O₂": {"valence": -0.77, "conduction": 5.62}}}, "lowest held charges as the Fermi level rises through the gap of orthorhombic Hf₀.₅Zr₀.₅O₂": {"HSE06": ["0", "−2"], "HISS": ["0", "−2"], "TASK": ["0", "−2"], "r²SCAN": ["0", "−2"]}, "charge_transition_levels": [{"charges": "0/−1", "eV": {"HSE06": 2.82, "HISS": 3.47, "TASK": 1.73, "r²SCAN": 1.76}, "against orthorhombic Hf₀.₅Zr₀.₅O₂": {"in the gap": ["HSE06", "HISS", "TASK", "r²SCAN"]}, "in_HSE06": {"both_charges_can_be_the_lowest": false, "mass_weighted_distortion_angstrom_root_u": 14.4, "note": "The two charges differ in their bonds, so the distortion and any relaxation energy include that rebonding, which may have a barrier.", "from the edges of orthorhombic Hf₀.₅Zr₀.₅O₂, eV": {"over_valence": 2.82, "under_conduction": 2.74}, "from the edges of amorphous SiO₂, eV": {"over_valence": 3.36, "under_conduction": 4.11}, "eV in a cell of twice the area": 2.83}}, {"charges": "0/−2", "eV": {"HSE06": 2.19, "HISS": 2.82, "TASK": 1.16, "r²SCAN": 1.3}, "against orthorhombic Hf₀.₅Zr₀.₅O₂": {"in the gap": ["HSE06", "HISS", "TASK", "r²SCAN"]}, "in_HSE06": {"both_charges_can_be_the_lowest": true, "mass_weighted_distortion_angstrom_root_u": 15.7, "note": "The two charges differ in their bonds, so the distortion and any relaxation energy include that rebonding, which may have a barrier.", "from the edges of orthorhombic Hf₀.₅Zr₀.₅O₂, eV": {"over_valence": 2.19, "under_conduction": 3.38}, "from the edges of amorphous SiO₂, eV": {"over_valence": 2.72, "under_conduction": 4.75}, "eV in a cell of twice the area": 2.17}}, {"charges": "−1/−2", "eV": {"HSE06": 1.55, "HISS": 2.18, "TASK": 0.59, "r²SCAN": 0.83}, "against orthorhombic Hf₀.₅Zr₀.₅O₂": {"in the gap": ["HSE06", "HISS", "TASK", "r²SCAN"]}, "in_HSE06": {"both_charges_can_be_the_lowest": false, "mass_weighted_distortion_angstrom_root_u": 6.5, "note": "The two charges differ in their bonds, so the distortion and any relaxation energy include that rebonding, which may have a barrier.", "from the edges of orthorhombic Hf₀.₅Zr₀.₅O₂, eV": {"over_valence": 1.55, "under_conduction": 4.02}, "from the edges of amorphous SiO₂, eV": {"over_valence": 2.08, "under_conduction": 5.39}, "at the fixed atoms of charge −1": {"vertical_level_eV": 3.93, "relaxation_energy_eV": 2.38}, "eV in a cell of twice the area": 1.51}}], "U = E(q+1) + E(q−1) − 2E(q), in eV, by q": {"−1": {"HSE06": -1.28, "HISS": -1.29, "TASK": -1.13, "r²SCAN": -0.93}}, "charge_states": [{"charge": "0", "formation_energy_eV": {"HSE06": 0.92, "HISS": 0.84, "r²SCAN": 0.87}, "in_HSE06": {"net_spin_moment_mu_B": 0, "atoms": [{"atom": "O262", "bonds_angstrom": {"O241": 1.419, "Si165": 1.679}, "bond_angles_degrees": [105.2], "iao_charge": -0.45}, {"atom": "Si165", "bonds_angstrom": {"O213": 1.586, "O190": 1.63, "O239": 1.647, "O262": 1.679}, "bond_angles_degrees": [102.5, 104.3, 109.0, 111.2, 113.3, 115.7], "iao_charge": 1.8, "iao_charge_in_the_clean_stack": 1.79}, {"atom": "O241", "bonds_angstrom": {"O262": 1.419, "Hf48": 2.033, "Zr41": 2.178}, "bond_angles_degrees": [114.6, 121.6, 122.5], "iao_charge": -0.39, "iao_charge_in_the_clean_stack": -0.84}], "new_bonds_angstrom": {"Si165–O262": 1.68, "O241–O262": 1.42}, "broken_bonds_angstrom": {"Si165–O241": 2.47}, "largest_move_of_a_host_atom_angstrom": {"within 5 Å": 0.5, "beyond": 0.5}, "localised_orbitals": [{"eV": -0.02, "spin": "both", "filling": 1.0, "share_on_the_near_atoms": 0.55, "largest_shares": {"O262": 0.25, "O241": 0.18, "O121": 0.07, "O130": 0.05}}], "included_correction_for_periodic_images_eV": 0.0, "near_atoms_angstrom": {"O262": [0.0, 0.0, 0.0], "O241": [-0.09, -0.19, -1.4], "Si165": [0.32, 1.64, 0.2], "O213": [1.25, 1.7, 1.49], "O190": [1.11, 2.01, -1.18], "O239": [-1.06, 2.48, 0.49], "Hf48": [-1.81, -0.77, -2.32], "O197": [-1.56, -2.48, -1.17], "Zr41": [1.46, 0.53, -2.76], "O211": [0.02, -0.58, 3.11], "O145": [-3.06, -0.3, -0.76], "O240": [-2.42, -0.53, 2.31], "O147": [-1.22, 2.68, -2.03], "O254": [3.49, -0.95, 0.63], "O214": [3.28, 0.28, -1.75], "O210": [2.03, -2.09, 2.38], "Si172": [-1.45, -0.09, 3.53]}}, "change of HSE06's formation energy in a cell of twice the area, eV": 0.01, "higher_forms_without_the_electronic_search": {"HSE06": [{"eV_higher": 0.09, "net_spin_moment_mu_B": 0, "new_bonds_angstrom": {"Hf48–O262": 2.29, "Si165–O262": 1.7, "O241–O262": 1.45}, "broken_bonds_angstrom": {"Si165–O241": 2.6}}], "r²SCAN": [{"eV_higher": 0.1, "net_spin_moment_mu_B": 0, "new_bonds_angstrom": {"Zr41–O262": 2.22, "Hf46–O262": 2.22, "O121–O262": 1.49}}, {"eV_higher": 0.77, "net_spin_moment_mu_B": 0, "new_bonds_angstrom": {"Si165–O262": 1.65, "O213–O262": 1.49}, "broken_bonds_angstrom": {"Si165–O213": 2.21}}, {"eV_higher": 0.81, "net_spin_moment_mu_B": 0, "new_bonds_angstrom": {"Hf49–O250": 2.56, "O121–O262": 1.5, "Si169–O262": 1.87}, "broken_bonds_angstrom": {"Hf37–O121": 2.86, "Hf46–O103": 2.92}}, {"eV_higher": 1.05, "net_spin_moment_mu_B": 0, "new_bonds_angstrom": {"Si181–O262": 1.67, "O213–O262": 1.46}, "broken_bonds_angstrom": {"Si181–O213": 2.42}}, {"eV_higher": 1.12, "net_spin_moment_mu_B": 0, "new_bonds_angstrom": {"Si165–O262": 1.62, "Si181–O262": 1.64, "O190–O213": 1.42}, "broken_bonds_angstrom": {"Si165–O190": 2.49, "Si181–O213": 2.95}}, {"eV_higher": 1.59, "net_spin_moment_mu_B": 0, "new_bonds_angstrom": {"Si169–O262": 1.74, "O254–O262": 1.54}}]}}, {"charge": "−1", "formation_energy_eV": {"HSE06": 3.75, "HISS": 4.31, "r²SCAN": 2.63}, "in_HSE06": {"net_spin_moment_mu_B": 1, "atoms": [{"atom": "O262", "bonds_angstrom": {"Si169": 1.779, "Hf46": 2.3}, "bond_angles_degrees": [96.1], "iao_charge": -0.51}, {"atom": "Hf46", "bonds_angstrom": {"O243": 1.928, "O117": 2.065, "O121": 2.069, "O225": 2.116, "O233": 2.141, "O262": 2.3, "O98": 2.623}, "iao_charge": 1.56, "iao_charge_in_the_clean_stack": 1.56}, {"atom": "O103", "bonds_angstrom": {"Hf40": 2.017, "Zr35": 2.035, "Zr44": 2.097}, "bond_angles_degrees": [107.3, 116.7, 122.4], "iao_charge": -0.74, "iao_charge_in_the_clean_stack": -0.77}], "new_bonds_angstrom": {"Hf46–O262": 2.3, "Hf49–O250": 2.61, "Si169–O262": 1.78}, "broken_bonds_angstrom": {"Hf46–O103": 2.95}, "largest_move_of_a_host_atom_angstrom": {"within 5 Å": 0.37, "beyond": 0.21}, "hirshfeld_spins": {"O262": 0.78}, "hyperfine_couplings_MHz": [{"atom": "O262", "isotope": "O-17", "isotropic": -43.2, "principal_values": [-303.6, 85.8, 88.1]}, {"atom": "O121", "isotope": "O-17", "isotropic": -36.5, "principal_values": [-74.5, -17.7, -17.3]}, {"atom": "O254", "isotope": "O-17", "isotropic": -5.2, "principal_values": [-25.1, 4.8, 4.9]}, {"atom": "Si169", "isotope": "Si-29", "isotropic": 22.8, "principal_values": [21.6, 23.3, 23.4]}], "localised_orbitals": [{"eV": 3.34, "spin": "down", "filling": 0.0, "share_on_the_near_atoms": 0.96, "largest_shares": {"O262": 0.73}}], "included_correction_for_periodic_images_eV": 0.04, "near_atoms_angstrom": {"O241": [-0.22, 0.17, -1.02], "Si165": [0.2, 1.47, -0.09], "O213": [1.07, 1.28, 1.26], "O239": [-1.11, 2.34, 0.4], "O190": [1.2, 2.1, -1.22], "O262": [2.05, -1.59, -0.84], "Hf48": [-1.71, -0.64, -2.16], "O197": [-1.49, -2.43, -1.14], "Zr41": [1.47, 0.58, -2.73], "O211": [-0.08, -0.68, 3.08], "O145": [-3.15, -0.39, -0.75], "O240": [-2.52, -0.55, 2.3], "O147": [-1.19, 2.72, -2.07], "O210": [2.01, -2.06, 2.32], "O214": [3.32, 0.29, -1.79], "Si172": [-1.53, -0.15, 3.51], "O121": [1.62, -1.5, -3.16], "Si169": [3.73, -1.0, -0.87], "O254": [3.83, -1.04, 0.72], "O243": [0.78, -4.11, -1.64], "Hf46": [2.35, -3.27, -2.38], "O233": [4.16, -2.33, -1.71], "O98": [0.62, -3.77, -4.28], "O225": [3.34, -4.72, -1.19], "Zr44": [-5.36, -2.08, -2.71], "O103": [4.51, -2.41, -4.2], "Zr35": [3.93, -0.79, -5.29], "O117": [3.1, -4.57, -3.8], "Hf40": [4.92, -4.19, -5.05]}}, "change of HSE06's formation energy in a cell of twice the area, eV": 0.02, "higher_forms_without_the_electronic_search": {"r²SCAN": [{"eV_higher": 0.24, "net_spin_moment_mu_B": 1, "new_bonds_angstrom": {"Hf46–O262": 2.17, "Si169–O262": 1.77}, "broken_bonds_angstrom": {"Hf46–O98": 2.84}}]}}, {"charge": "−2", "formation_energy_eV": {"HSE06": 5.3, "HISS": 6.48, "r²SCAN": 3.47}, "in_HSE06": {"net_spin_moment_mu_B": 0, "atoms": [{"atom": "O262", "bonds_angstrom": {"Si169": 1.592, "Hf46": 2.058}, "bond_angles_degrees": [97.6], "iao_charge": -0.89}, {"atom": "Hf46", "bonds_angstrom": {"O243": 1.935, "O262": 2.058, "O121": 2.09, "O225": 2.111, "O117": 2.169, "O233": 2.203}, "iao_charge": 1.56, "iao_charge_in_the_clean_stack": 1.56}, {"atom": "O98", "bonds_angstrom": {"Zr31": 2.036, "Hf37": 2.093, "Zr42": 2.29}, "bond_angles_degrees": [105.7, 127.1, 127.2], "iao_charge": -0.8, "iao_charge_in_the_clean_stack": -0.81}, {"atom": "O103", "bonds_angstrom": {"Hf40": 2.005, "Zr35": 2.023, "Zr44": 2.135}, "bond_angles_degrees": [108.7, 115.0, 121.4], "iao_charge": -0.74, "iao_charge_in_the_clean_stack": -0.77}, {"atom": "Si169", "bonds_angstrom": {"O262": 1.592, "O254": 1.597, "O233": 1.631, "O214": 1.642}, "bond_angles_degrees": [97.9, 106.7, 111.4, 111.5, 113.1, 114.9], "iao_charge": 1.73, "iao_charge_in_the_clean_stack": 1.77}, {"atom": "O242", "bonds_angstrom": {"Si154": 1.636, "Zr44": 2.182, "Hf50": 2.266}, "bond_angles_degrees": [108.1, 123.5, 124.4], "iao_charge": -0.88, "iao_charge_in_the_clean_stack": -0.88}], "new_bonds_angstrom": {"Hf46–O262": 2.06, "Si169–O262": 1.59}, "broken_bonds_angstrom": {"Hf46–O98": 2.88, "Hf46–O103": 2.99, "Si169–O242": 2.76}, "largest_move_of_a_host_atom_angstrom": {"within 5 Å": 0.76, "beyond": 0.21}, "localised_orbitals": [{"eV": 0.62, "spin": "both", "filling": 1.0, "share_on_the_near_atoms": 0.48, "largest_shares": {"O262": 0.26, "O121": 0.11, "O199": 0.1, "O135": 0.09}}], "included_correction_for_periodic_images_eV": 0.18, "near_atoms_angstrom": {"O241": [-0.11, 0.12, -1.04], "Si165": [0.26, 1.44, -0.1], "O213": [1.15, 1.29, 1.25], "O239": [-1.07, 2.28, 0.4], "O190": [1.22, 2.1, -1.25], "Hf48": [-1.66, -0.66, -2.13], "O262": [1.95, -1.93, -0.71], "O145": [-2.86, -0.25, -0.6], "O197": [-1.41, -2.47, -1.15], "Zr41": [1.45, 0.54, -2.75], "O211": [-0.01, -0.65, 3.15], "O240": [-2.43, -0.54, 2.31], "O147": [-1.2, 2.66, -2.06], "Si169": [3.34, -1.15, -0.76], "O214": [3.24, 0.2, -1.68], "O210": [2.1, -1.95, 2.32], "Si172": [-1.48, -0.15, 3.54], "O121": [1.59, -1.55, -3.27], "O254": [3.94, -0.93, 0.7], "Si154": [-4.36, -0.17, 0.01], "Hf46": [2.3, -3.23, -2.26], "O243": [0.76, -4.29, -1.77], "Zr42": [-0.95, -4.11, -2.63], "O233": [4.17, -2.25, -1.63], "Hf37": [0.35, -1.81, -4.92], "O242": [-5.39, -0.32, -1.25], "Hf50": [4.93, 1.45, -2.27], "O98": [0.48, -3.83, -4.4], "O225": [3.35, -4.73, -1.19], "Zr44": [-5.4, -2.0, -2.65], "O103": [4.46, -2.41, -4.16], "Zr35": [3.91, -0.82, -5.28], "O117": [3.05, -4.57, -3.8], "Zr31": [1.61, -5.26, -5.3], "Hf40": [4.89, -4.18, -5.0]}}, "change of HSE06's formation energy in a cell of twice the area, eV": -0.02, "higher_forms_without_the_electronic_search": {"r²SCAN": [{"eV_higher": 0.9, "net_spin_moment_mu_B": 0, "new_bonds_angstrom": {"Zr41–O262": 2.56, "Hf49–O250": 2.48, "Si165–O262": 1.79, "Si169–O262": 1.62}, "broken_bonds_angstrom": {"Hf49–O205": 3.26, "Si169–O242": 2.71}}, {"eV_higher": 1.68, "net_spin_moment_mu_B": 0, "new_bonds_angstrom": {"Hf46–O262": 1.9, "Si162–O262": 1.8}, "broken_bonds_angstrom": {"Hf46–O98": 3.36, "Hf46–O103": 3.33}}]}}], "to_add_to_HSE06's_formation_energies_eV": {"with O from amorphous SiO₂ that is in equilibrium with the element Si": 4.29}, "charges_tried_and_not_held": {"HSE06": {"+1": "the charge or a change of bonds went elsewhere in the stack"}, "r²SCAN": {"+1": "the charge or a change of bonds went elsewhere in the stack"}}, "agreement_of_the_functionals": {"formation_energies_of_one_sign": "3 of 3"}, "run_times": ["r²SCAN relaxation in our DFT code, 19 runs (261 to 262 atoms): 125 to 1,263 s each on 16 vCPUs (AMD EPYC, Intel Xeon, Intel Xeon 6975P-C).", "search of the defect's forms with the learned potential PET-MAD, 2 runs (262 atoms): 574 to 611 s each on 16 vCPUs (AMD EPYC, Intel Xeon).", "r²SCAN single point with a search for lower states in our DFT code, 4 runs (261 to 262 atoms): 239 to 398 s each on 16 vCPUs (AMD EPYC, Intel Xeon).", "r²SCAN rough single points on the proposed forms in our DFT code, 8 runs (262 atoms): 167 to 602 s each on 16 vCPUs (AMD EPYC, Intel Xeon).", "relaxations with a learned potential, and not DFT, 6 runs (262 atoms): 10 to 17 s each on one shared H100.", "HSE06 relaxation in our DFT code, 4 runs (261 to 262 atoms): 552 to 1,959 s each on 16 vCPUs (AMD EPYC, Intel Xeon).", "HSE06 single point with a search for lower states in our DFT code (261 atoms): 51 s on one H200.", "HSE06 relaxation in our DFT code, 2 runs (262 atoms): 930 to 1,099 s each on 32 vCPUs (AMD EPYC).", "HSE06 relaxation in our DFT code, 4 runs (262 to 523 atoms): 59 to 160 s each on one H100.", "HSE06 single point with a search for lower states in our DFT code, 4 runs (262 atoms): 53 to 66 s each on one H100.", "HISS single point with a search for lower states in our DFT code, 4 runs (261 to 262 atoms): 69 to 94 s each on one H100.", "TASK single point with a search for lower states in our DFT code, 3 runs (262 atoms): 16 to 30 s each on one H100.", "TASK single point with a search for lower states in our DFT code (261 atoms): 261 s on 16 vCPUs (AMD EPYC).", "r²SCAN relaxation in our DFT code (261 atoms): 20 s on one H100.", "HSE06 relaxation in our DFT code (522 atoms): 51 s on one H200."]}